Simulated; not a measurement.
{"formula": "YbFeO3", "space_group": "Pnma", "property": "a calculation that gave no result", "of": "the electronic and static permittivities, Born charges and optical vibrations at Γ", "method": {"name": "the dielectric response, starting from the crystal as relaxed in r²SCAN+U (U = 2.5 eV on Fe)", "program": "our DFT code", "in_general": "Perturbation theory gives the electronic permittivity and, except in most magnets, the Born charges. Where it can't take the ground state's functional, another stands in. Harmonic vibrations give the ions' part. Against measurements, r²SCAN's electronic permittivity was typically 5% off (HSE06's 2%), at worst 31% high or 66% low, and the top frequency 3%. Across 120 crystals, r²SCAN's static permittivity was typically 4% off below 20, and 21% above. Our DFT code gives the electrons' response and force constants. A repeat uses VASP. Our own scripts take slopes where runs give only forces or Berry phases, impose symmetry and sum rules, find the modes, and apply Gonze and Lee's formulas."}, "notes": ["Its times may leave out other runs that it had begun."], "structure": {"cell": {"a": 5.562, "b": 7.579, "c": 5.237}, "sites": [["Yb", "4c", 0.0703, 0.25, 0.4782], ["Fe", "4a", 0, 0, 0], ["O", "4c", 0.4537, 0.25, 0.6214], ["O", "8d", 0.1947, 0.5624, 0.6912]], "relaxed_in": "r²SCAN+U (U = 2.5 eV on Fe)", "starting_structure": "a measured one from the Crystallography Open Database"}, "notes_on_the_results": {"notes": ["The electrons, or their response, did not reach self-consistency."]}, "run_times": {"this_calculation": ["Our DFT code, r²SCAN+U finite-difference Γ-point phonons with their ground state, with its SCF unconverged, 2 runs (20 atoms, 200 k-points, spin-polarised): 2.2 to 5.8 min each on 16 vCPUs (AMD EPYC)."]}}